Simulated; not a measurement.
{"material": "amorphous Y₀.₇Ga₀.₃O₀.₉₁N₀.₃₉ on 4H-SiC", "family": "amorphous insulators on GaN and silicon carbide", "design": {"channel": "4H-SiC", "host": "Y", "guest": "Ga", "share": 0.3, "nitrogen": 0.3}, "what": "one periodic stack of amorphous Y₀.₇Ga₀.₃O₀.₉₁N₀.₃₉ and 4H-SiC(0001), with two interfaces", "formula": "Ga13Y31C120H24N20O48Si120", "method": "Quenched from the melt with the learned potential PET-MAD, and partly relaxed in r²SCAN with the channel's inner planes held. The barriers use this stack's line-up, HSE06 edges for the channel, and dielectric-dependent PBE0 edges for the vibrating glass. The channel is two mirrored halves, whose backs are capped with hydrogen and face each other across a gap.", "check_against_measurements": {"summary": "Barriers for holes were compared with 18 photoemission values from three groups, mostly of simple oxides on GaN. A change of insulator within one group's values was 0.63 eV off, against 1.03 eV for predicting no change, but among the metal oxides alone it was hardly better than predicting no change. Barriers for electrons failed the same check (1.6 eV off, no better than no change), and oxynitrides, the interface's own dipole and the other properties are unchecked.", "properties": {"barrier for holes": {"bar": "missed, with an error in a change of 0.63 eV, where 0.5 was allowed and predicting no change gives 1.03", "least_change_taken_as_resolved": "0.65 eV"}}, "failed": {"barrier for electrons": "an error in a change of 1.63 eV, against a bar of 0.50 and 1.60 for predicting no change"}}, "known_limit": "Against 12 measured cases on GaN and SiC, ten of this method's conduction edges were within about 0.8 eV, as often high as low. MgO's was about 3 eV too low, and that of an oxide of Al and Ti 1.5 eV too high. So a change in the barrier for electrons between insulators was no better than predicting none.", "caveats": ["By our own rule, a cell is partly crystallised if its cations' strongest Bragg peak is over half a perfect crystal's. Glassy ones have 0.15 to 0.4 of it, and some lie between.", "The hybrid's gaps of these glasses can miss those of real films by about 2 eV either way. Silica's is 9.9 eV against a measured 8.9 (Afanas'ev and Stesmans, 2000), and MgO's barriers on GaN are 2.3 eV for holes and 0.1 for electrons, against a measured 1.2 and 2.8 (Supardan and colleagues, 2019)."], "quench_ps": 13.8, "partly_crystallised": false, "strongest_bragg_peak_of_the_cations": 0.38, "barriers_ev": {"electrons": -0.701, "holes": 1.504}, "r2scan_gap_at_one_k_point_ev": 1.294, "largest_force_left_ev_angstrom": 0.215, "structure_from_learned_potential": {"lattice_angstrom": [[9.228, 5.328, 0.0], [-9.228, 5.328, 0.0], [0.0, 0.0, 46.655]], "sites_fractional": [["Si", 0.0013, 0.5084, 0.5878], ["Si", 0.1657, 0.8435, 0.5892], ["Si", 0.9882, 0.9951, 0.5906], ["Si", 0.1689, 0.3375, 0.5875], ["Si", 0.3281, 0.6734, 0.5886], ["Si", 0.3392, 0.1774, 0.5888], ["Si", 0.5042, 0.5183, 0.5888], ["Si", 0.6621, 0.8482, 0.587], ["Si", 0.4995, 0.0078, 0.5879], ["Si", 0.6703, 0.3401, 0.5825], ["Si", 0.8302, 0.6677, 0.5879], ["Si", 0.8398, 0.178, 0.5884], ["C", 0.1646, 0.6747, 0.5741], ["C", 0.3351, 0.0093, 0.5743], ["C", 0.1648, 0.1668, 0.5758], ["C", 0.3335, 0.5064, 0.5741], ["C", 0.4941, 0.8395, 0.5735], ["C", 0.5032, 0.3456, 0.5745], ["C", 0.6681, 0.6794, 0.574], ["C", 0.8332, 0.0094, 0.5741], ["C", 0.6688, 0.1709, 0.574], ["C", 0.8359, 0.5049, 0.5725], ["C", 0.9968, 0.8358, 0.5743], ["C", 0.0039, 0.3418, 0.5741], ["Si", 0.1663, 0.6682, 0.534], ["Si", 0.333, 0.0011, 0.534], ["Si", 0.1657, 0.1656, 0.5346], ["Si", 0.3336, 0.5013, 0.5339], ["Si", 0.4984, 0.834, 0.5336], ["Si", 0.5003, 0.3354, 0.5334], ["Si", 0.6669, 0.6693, 0.5338], ["Si", 0.834, 0.0016, 0.5339], ["Si", 0.6671, 0.1666, 0.5332], ["Si", 0.8344, 0.5012, 0.5327], ["Si", 0.9994, 0.834, 0.5342], ["Si", 0.001, 0.3348, 0.5337], ["C", 0.1667, 0.5, 0.52], ["C", 0.3333, 0.8333, 0.52], ["C", 0.1667, 1.0, 0.52], ["C", 0.3333, 0.3333, 0.52], ["C", 0.5, 0.6667, 0.52], ["C", 0.5, 0.1667, 0.52], ["C", 0.6667, 0.5, 0.52], ["C", 0.8333, 0.8333, 0.52], ["C", 0.6667, 1.0, 0.52], ["C", 0.8333, 0.3333, 0.52], ["C", 0.0, 0.6667, 0.52], ["C", 0.0, 0.1667, 0.52], ["Si", 0.1667, 0.5, 0.4794], ["Si", 0.3333, 0.8333, 0.4794], ["Si", 0.1667, 1.0, 0.4794], ["Si", 0.3333, 0.3333, 0.4794], ["Si", 0.5, 0.6667, 0.4794], ["Si", 0.5, 0.1667, 0.4794], ["Si", 0.6667, 0.5, 0.4794], ["Si", 0.8333, 0.8333, 0.4794], ["Si", 0.6667, 1.0, 0.4794], ["Si", 0.8333, 0.3333, 0.4794], ["Si", 0.0, 0.6667, 0.4794], ["Si", 0.0, 0.1667, 0.4794], ["C", 0.1667, 0.6667, 0.4659], ["C", 0.3333, 0.0, 0.4659], ["C", 0.1667, 0.1667, 0.4659], ["C", 0.3333, 0.5, 0.4659], ["C", 0.5, 0.8333, 0.4659], ["C", 0.5, 0.3333, 0.4659], ["C", 0.6667, 0.6667, 0.4659], ["C", 0.8333, 0.0, 0.4659], ["C", 0.6667, 0.1667, 0.4659], ["C", 0.8333, 0.5, 0.4659], ["C", 0.0, 0.8333, 0.4659], ["C", 0.0, 0.3333, 0.4659], ["Si", 0.1667, 0.6667, 0.4255], ["Si", 0.3333, 0.0, 0.4255], ["Si", 0.1667, 0.1667, 0.4255], ["Si", 0.3333, 0.5, 0.4255], ["Si", 0.5, 0.8333, 0.4255], ["Si", 0.5, 0.3333, 0.4255], ["Si", 0.6667, 0.6667, 0.4255], ["Si", 0.8333, 0.0, 0.4255], ["Si", 0.6667, 0.1667, 0.4255], ["Si", 0.8333, 0.5, 0.4255], ["Si", 0.0, 0.8333, 0.4255], ["Si", 0.0, 0.3333, 0.4255], ["C", 1.0, 0.5, 0.4121], ["C", 0.1667, 0.8333, 0.4121], ["C", 0.0, 0.0, 0.4121], ["C", 0.1667, 0.3333, 0.4121], ["C", 0.3333, 0.6667, 0.4121], ["C", 0.3333, 0.1667, 0.4121], ["C", 0.5, 0.5, 0.4121], ["C", 0.6667, 0.8333, 0.4121], ["C", 0.5, 1.0, 0.4121], ["C", 0.6667, 0.3333, 0.4121], ["C", 0.8333, 0.6667, 0.4121], ["C", 0.8333, 0.1667, 0.4121], ["Si", 1.0, 0.5, 0.3715], ["Si", 0.1667, 0.8333, 0.3715], ["Si", 0.0, 0.0, 0.3715], ["Si", 0.1667, 0.3333, 0.3715], ["Si", 0.3333, 0.6667, 0.3715], ["Si", 0.3333, 0.1667, 0.3715], ["Si", 0.5, 0.5, 0.3715], ["Si", 0.6667, 0.8333, 0.3715], ["Si", 0.5, 1.0, 0.3715], ["Si", 0.6667, 0.3333, 0.3715], ["Si", 0.8333, 0.6667, 0.3715], ["Si", 0.8333, 0.1667, 0.3715], ["C", 0.1667, 0.6667, 0.358], ["C", 0.3333, 0.0, 0.358], ["C", 0.1667, 0.1667, 0.358], ["C", 0.3333, 0.5, 0.358], ["C", 0.5, 0.8333, 0.358], ["C", 0.5, 0.3333, 0.358], ["C", 0.6667, 0.6667, 0.358], ["C", 0.8333, 0.0, 0.358], ["C", 0.6667, 0.1667, 0.358], ["C", 0.8333, 0.5, 0.358], ["C", 0.0, 0.8333, 0.358], ["C", 0.0, 0.3333, 0.358], ["H", 0.1667, 0.6667, 0.3351], ["H", 0.3333, 0.0, 0.3351], ["H", 0.1667, 0.1667, 0.3351], ["H", 0.3333, 0.5, 0.3351], ["H", 0.5, 0.8333, 0.3351], ["H", 0.5, 0.3333, 0.3351], ["H", 0.6667, 0.6667, 0.3351], ["H", 0.8333, 0.0, 0.3351], ["H", 0.6667, 0.1667, 0.3351], ["H", 0.8333, 0.5, 0.3351], ["H", 0.0, 0.8333, 0.3351], ["H", 0.0, 0.3333, 0.3351], ["Si", 0.0051, 0.4978, 0.999], ["Si", 0.1629, 0.8334, 0.9989], ["Si", 0.9999, 0.9995, 0.9992], ["Si", 0.1775, 0.3369, 0.9999], ["Si", 0.3322, 0.6701, 0.0007], ["Si", 0.3326, 0.1634, 0.9989], ["Si", 0.5072, 0.4957, 0.0004], ["Si", 0.6623, 0.8373, 0.9974], ["Si", 0.4969, 0.9976, 0.9999], ["Si", 0.6668, 0.3247, 0.9987], ["Si", 0.8341, 0.6638, 0.0007], ["Si", 0.8452, 0.1683, 0.0006], ["C", 0.1647, 0.667, 0.0131], ["C", 0.3313, 0.9973, 0.0133], ["C", 0.1671, 0.1656, 0.013], ["C", 0.341, 0.5044, 0.0131], ["C", 0.4983, 0.8337, 0.0137], ["C", 0.5021, 0.3285, 0.0136], ["C", 0.6684, 0.6688, 0.0125], ["C", 0.8338, 0.9978, 0.0132], ["C", 0.6704, 0.162, 0.0127], ["C", 0.8348, 0.4955, 0.0125], ["C", 0.999, 0.8329, 0.0133], ["C", 0.0083, 0.3358, 0.0136], ["Si", 0.166, 0.6669, 0.0538], ["Si", 0.3329, 0.9994, 0.0537], ["Si", 0.1665, 0.1663, 0.0536], ["Si", 0.3349, 0.5009, 0.0538], ["Si", 0.5, 0.8336, 0.0539], ["Si", 0.5004, 0.3323, 0.0538], ["Si", 0.6669, 0.6675, 0.0534], ["Si", 0.8332, 0.9992, 0.0536], ["Si", 0.6671, 0.1657, 0.0536], ["Si", 0.8335, 0.4989, 0.0534], ["Si", 1.0, 0.8336, 0.0538], ["Si", 0.0015, 0.3339, 0.054], ["C", 0.1667, 0.5, 0.0673], ["C", 0.3333, 0.8333, 0.0673], ["C", 0.1667, 1.0, 0.0673], ["C", 0.3333, 0.3333, 0.0673], ["C", 0.5, 0.6667, 0.0673], ["C", 0.5, 0.1667, 0.0673], ["C", 0.6667, 0.5, 0.0673], ["C", 0.8333, 0.8333, 0.0673], ["C", 0.6667, 1.0, 0.0673], ["C", 0.8333, 0.3333, 0.0673], ["C", 0.0, 0.6667, 0.0673], ["C", 0.0, 0.1667, 0.0673], ["Si", 0.1667, 0.5, 0.1079], ["Si", 0.3333, 0.8333, 0.1079], ["Si", 0.1667, 1.0, 0.1079], ["Si", 0.3333, 0.3333, 0.1079], ["Si", 0.5, 0.6667, 0.1079], ["Si", 0.5, 0.1667, 0.1079], ["Si", 0.6667, 0.5, 0.1079], ["Si", 0.8333, 0.8333, 0.1079], ["Si", 0.6667, 1.0, 0.1079], ["Si", 0.8333, 0.3333, 0.1079], ["Si", 0.0, 0.6667, 0.1079], ["Si", 0.0, 0.1667, 0.1079], ["C", 0.1667, 0.6667, 0.1215], ["C", 0.3333, 0.0, 0.1215], ["C", 0.1667, 0.1667, 0.1215], ["C", 0.3333, 0.5, 0.1215], ["C", 0.5, 0.8333, 0.1215], ["C", 0.5, 0.3333, 0.1215], ["C", 0.6667, 0.6667, 0.1215], ["C", 0.8333, 0.0, 0.1215], ["C", 0.6667, 0.1667, 0.1215], ["C", 0.8333, 0.5, 0.1215], ["C", 0.0, 0.8333, 0.1215], ["C", 0.0, 0.3333, 0.1215], ["Si", 0.1667, 0.6667, 0.1619], ["Si", 0.3333, 0.0, 0.1619], ["Si", 0.1667, 0.1667, 0.1619], ["Si", 0.3333, 0.5, 0.1619], ["Si", 0.5, 0.8333, 0.1619], ["Si", 0.5, 0.3333, 0.1619], ["Si", 0.6667, 0.6667, 0.1619], ["Si", 0.8333, 0.0, 0.1619], ["Si", 0.6667, 0.1667, 0.1619], ["Si", 0.8333, 0.5, 0.1619], ["Si", 0.0, 0.8333, 0.1619], ["Si", 0.0, 0.3333, 0.1619], ["C", 1.0, 0.5, 0.1753], ["C", 0.1667, 0.8333, 0.1753], ["C", 0.0, 0.0, 0.1753], ["C", 0.1667, 0.3333, 0.1753], ["C", 0.3333, 0.6667, 0.1753], ["C", 0.3333, 0.1667, 0.1753], ["C", 0.5, 0.5, 0.1753], ["C", 0.6667, 0.8333, 0.1753], ["C", 0.5, 1.0, 0.1753], ["C", 0.6667, 0.3333, 0.1753], ["C", 0.8333, 0.6667, 0.1753], ["C", 0.8333, 0.1667, 0.1753], ["Si", 1.0, 0.5, 0.2159], ["Si", 0.1667, 0.8333, 0.2159], ["Si", 0.0, 0.0, 0.2159], ["Si", 0.1667, 0.3333, 0.2159], ["Si", 0.3333, 0.6667, 0.2159], ["Si", 0.3333, 0.1667, 0.2159], ["Si", 0.5, 0.5, 0.2159], ["Si", 0.6667, 0.8333, 0.2159], ["Si", 0.5, 1.0, 0.2159], ["Si", 0.6667, 0.3333, 0.2159], ["Si", 0.8333, 0.6667, 0.2159], ["Si", 0.8333, 0.1667, 0.2159], ["C", 0.1667, 0.6667, 0.2294], ["C", 0.3333, 0.0, 0.2294], ["C", 0.1667, 0.1667, 0.2294], ["C", 0.3333, 0.5, 0.2294], ["C", 0.5, 0.8333, 0.2294], ["C", 0.5, 0.3333, 0.2294], ["C", 0.6667, 0.6667, 0.2294], ["C", 0.8333, 0.0, 0.2294], ["C", 0.6667, 0.1667, 0.2294], ["C", 0.8333, 0.5, 0.2294], ["C", 0.0, 0.8333, 0.2294], ["C", 0.0, 0.3333, 0.2294], ["H", 0.1667, 0.6667, 0.2523], ["H", 0.3333, 0.0, 0.2523], ["H", 0.1667, 0.1667, 0.2523], ["H", 0.3333, 0.5, 0.2523], ["H", 0.5, 0.8333, 0.2523], ["H", 0.5, 0.3333, 0.2523], ["H", 0.6667, 0.6667, 0.2523], ["H", 0.8333, 0.0, 0.2523], ["H", 0.6667, 0.1667, 0.2523], ["H", 0.8333, 0.5, 0.2523], ["H", 0.0, 0.8333, 0.2523], ["H", 0.0, 0.3333, 0.2523], ["O", 0.097, 0.6057, 0.8722], ["Y", 0.1664, 0.059, 0.9303], ["Y", 0.6042, 0.4984, 0.8792], ["O", 0.2633, 0.4762, 0.6746], ["Y", 0.6898, 0.083, 0.9399], ["N", 0.4897, 0.2979, 0.9052], ["O", 0.5166, 0.4821, 0.965], ["Ga", 0.7515, 0.6973, 0.7126], ["O", 0.6511, 0.8729, 0.6212], ["O", 0.9651, 0.721, 0.8301], ["O", 0.1826, 0.8696, 0.6844], ["O", 0.8501, 0.2008, 0.6232], ["Ga", 0.4561, 0.6481, 0.7592], ["Y", 0.3448, 0.8542, 0.6504], ["Y", 0.703, 0.203, 0.769], ["N", 0.6675, 0.2642, 0.8464], ["O", 0.9297, 0.9714, 0.847], ["Y", 0.8823, 0.3985, 0.873], ["O", 0.4234, 0.3248, 0.8469], ["N", 0.1721, 0.8602, 0.6254], ["O", 0.8524, 0.3053, 0.9143], ["O", 0.8735, 0.1788, 0.9655], ["Y", 0.2901, 0.3834, 0.7128], ["Y", 0.3155, 0.842, 0.9361], ["O", 0.085, 0.1788, 0.9001], ["Y", 0.1586, 0.7216, 0.7217], ["O", 0.6166, 0.6567, 0.9114], ["Ga", 0.0139, 0.8699, 0.7545], ["N", 0.5117, 0.5352, 0.6255], ["O", 0.9918, 0.5097, 0.623], ["O", 0.268, 0.4602, 0.8262], ["Ga", 0.8769, 0.0458, 0.7771], ["N", 0.3277, 0.1585, 0.9628], ["N", 0.5489, 0.6777, 0.8544], ["N", 0.8997, 0.879, 0.7862], ["Y", 0.801, 0.4089, 0.7017], ["O", 0.3474, 0.716, 0.7394], ["O", 0.2505, 0.9447, 0.8986], ["O", 0.4278, 0.7815, 0.902], ["Y", 0.3296, 0.0781, 0.71], ["Ga", 0.9244, 0.0244, 0.8848], ["O", 0.154, 0.8351, 0.9635], ["N", 0.7674, 0.0518, 0.7454], ["O", 0.9577, 0.8853, 0.9035], ["N", 0.2202, 0.9752, 0.7519], ["O", 0.0511, 0.1872, 0.7954], ["Y", 0.5383, 0.41, 0.7579], ["Ga", 0.4955, 0.2962, 0.9456], ["O", 0.655, 0.2746, 0.6692], ["Y", 0.0338, 0.7686, 0.8754], ["O", 0.7333, 0.3968, 0.7467], ["Ga", 0.3464, 0.5243, 0.6389], ["Y", 0.2906, 0.5971, 0.869], ["Y", 0.8045, 0.8076, 0.94], ["O", 0.3222, 0.6792, 0.9653], ["O", 0.3432, 0.4471, 0.7629], ["Y", 0.8352, 0.4832, 0.9393], ["Y", 0.1521, 0.2251, 0.8386], ["O", 0.8317, 0.5648, 0.8925], ["Y", 0.7495, 0.7856, 0.6468], ["Ga", 0.4696, 0.5428, 0.8203], ["N", 0.6278, 0.5164, 0.8056], ["Y", 0.165, 0.0554, 0.648], ["N", 0.315, 0.6686, 0.625], ["Ga", 0.8168, 0.2289, 0.8254], ["Ga", 0.5951, 0.7907, 0.8882], ["O", 0.2535, 0.4809, 0.9072], ["Y", 0.9919, 0.6807, 0.6525], ["Y", 0.6195, 0.4216, 0.643], ["O", 0.7341, 0.9276, 0.6829], ["O", 0.0812, 0.3075, 0.7345], ["Y", 0.5815, 0.8774, 0.7182], ["N", 0.6499, 0.85, 0.9611], ["N", 0.578, 0.6522, 0.7295], ["O", 0.4863, 0.9921, 0.964], ["O", 0.507, 0.7081, 0.7959], ["N", 0.8096, 0.6327, 0.6232], ["N", 0.9613, 0.9714, 0.6269], ["Y", 0.4228, 0.585, 0.9403], ["O", 0.0115, 0.4906, 0.9633], ["O", 0.3608, 0.1991, 0.6236], ["Y", 0.4211, 0.1396, 0.8709], ["O", 0.9606, 0.2605, 0.8523], ["O", 0.7417, 0.0476, 0.8068], ["O", 0.0301, 0.554, 0.6876], ["O", 0.7429, 0.9739, 0.8989], ["Y", 0.9416, 0.1007, 0.7098], ["Y", 0.868, 0.5709, 0.7927], ["N", 0.6627, 0.3054, 0.9619], ["N", 0.7709, 0.6006, 0.6816], ["O", 0.836, 0.6575, 0.9652], ["O", 0.5088, 0.0221, 0.623], ["O", 0.2031, 0.3565, 0.9651], ["N", 0.2201, 0.0452, 0.8243], ["O", 0.176, 0.3436, 0.6229], ["O", 0.8819, 0.2393, 0.6845], ["O", 0.4435, 0.3048, 0.7181], ["O", 0.1716, 0.1518, 0.6922], ["Ga", 0.305, 0.062, 0.7875], ["O", 0.4802, 0.9733, 0.6913], ["Y", 0.0589, 0.333, 0.9323], ["Y", 0.1178, 0.391, 0.7778], ["Y", 0.71, 0.8323, 0.8199], ["N", 0.8938, 0.3708, 0.7949], ["O", 0.9161, 0.8743, 0.7218], ["Y", 0.6903, 0.0918, 0.6571], ["Y", 0.04, 0.3854, 0.654], ["Ga", 0.0261, 0.9107, 0.8181], ["Ga", 0.5657, 0.3207, 0.8194], ["N", 0.4978, 0.2054, 0.785], ["O", 0.9917, 0.6789, 0.7537], ["O", 0.9955, 0.9926, 0.9636]]}, "structure_after_r2scan": {"lattice_angstrom": [[9.228, 5.328, 0.0], [-9.228, 5.328, 0.0], [0.0, 0.0, 46.655]], "sites_fractional": [["Si", 0.001, 0.5005, 0.5878], ["Si", 0.1627, 0.8366, 0.5896], ["Si", 0.9843, 0.9881, 0.5903], ["Si", 0.1673, 0.3309, 0.5872], ["Si", 0.3266, 0.666, 0.5893], ["Si", 0.3379, 0.1712, 0.5885], ["Si", 0.5034, 0.5135, 0.5894], ["Si", 0.6606, 0.8435, 0.587], ["Si", 0.4955, 0.0004, 0.5879], ["Si", 0.669, 0.3348, 0.5783], ["Si", 0.8293, 0.6604, 0.5879], ["Si", 0.8382, 0.1718, 0.5879], ["C", 0.1636, 0.6692, 0.5747], ["C", 0.3325, 0.0034, 0.5745], ["C", 0.1637, 0.1615, 0.5758], ["C", 0.3326, 0.5009, 0.5745], ["C", 0.4923, 0.8337, 0.5737], ["C", 0.5029, 0.341, 0.5749], ["C", 0.6676, 0.6748, 0.5746], ["C", 0.8309, 0.0041, 0.5738], ["C", 0.6664, 0.1657, 0.5742], ["C", 0.8361, 0.4995, 0.5724], ["C", 0.9951, 0.83, 0.5744], ["C", 0.0026, 0.3356, 0.574], ["Si", 0.1664, 0.6673, 0.5342], ["Si", 0.332, 0.9994, 0.534], ["Si", 0.1651, 0.164, 0.5345], ["Si", 0.3336, 0.501, 0.534], ["Si", 0.4975, 0.8326, 0.5337], ["Si", 0.4998, 0.3349, 0.5328], ["Si", 0.6669, 0.6691, 0.534], ["Si", 0.8338, 0.0007, 0.5337], ["Si", 0.6667, 0.1653, 0.5326], ["Si", 0.8352, 0.501, 0.5321], ["Si", 0.9991, 0.833, 0.5342], ["Si", 0.0012, 0.3338, 0.5336], ["C", 0.1667, 0.5, 0.52], ["C", 0.3333, 0.8333, 0.52], ["C", 0.1667, 1.0, 0.52], ["C", 0.3333, 0.3333, 0.52], ["C", 0.5, 0.6667, 0.52], ["C", 0.5, 0.1667, 0.52], ["C", 0.6667, 0.5, 0.52], ["C", 0.8333, 0.8333, 0.52], ["C", 0.6667, 1.0, 0.52], ["C", 0.8333, 0.3333, 0.52], ["C", 0.0, 0.6667, 0.52], ["C", 0.0, 0.1667, 0.52], ["Si", 0.1667, 0.5, 0.4794], ["Si", 0.3333, 0.8333, 0.4794], ["Si", 0.1667, 1.0, 0.4794], ["Si", 0.3333, 0.3333, 0.4794], ["Si", 0.5, 0.6667, 0.4794], ["Si", 0.5, 0.1667, 0.4794], ["Si", 0.6667, 0.5, 0.4794], ["Si", 0.8333, 0.8333, 0.4794], ["Si", 0.6667, 1.0, 0.4794], ["Si", 0.8333, 0.3333, 0.4794], ["Si", 0.0, 0.6667, 0.4794], ["Si", 0.0, 0.1667, 0.4794], ["C", 0.1667, 0.6667, 0.4659], ["C", 0.3333, 0.0, 0.4659], ["C", 0.1667, 0.1667, 0.4659], ["C", 0.3333, 0.5, 0.4659], ["C", 0.5, 0.8333, 0.4659], ["C", 0.5, 0.3333, 0.4659], ["C", 0.6667, 0.6667, 0.4659], ["C", 0.8333, 0.0, 0.4659], ["C", 0.6667, 0.1667, 0.4659], ["C", 0.8333, 0.5, 0.4659], ["C", 0.0, 0.8333, 0.4659], ["C", 0.0, 0.3333, 0.4659], ["Si", 0.1667, 0.6667, 0.4255], ["Si", 0.3333, 0.0, 0.4255], ["Si", 0.1667, 0.1667, 0.4255], ["Si", 0.3333, 0.5, 0.4255], ["Si", 0.5, 0.8333, 0.4255], ["Si", 0.5, 0.3333, 0.4255], ["Si", 0.6667, 0.6667, 0.4255], ["Si", 0.8333, 0.0, 0.4255], ["Si", 0.6667, 0.1667, 0.4255], ["Si", 0.8333, 0.5, 0.4255], ["Si", 0.0, 0.8333, 0.4255], ["Si", 0.0, 0.3333, 0.4255], ["C", 1.0, 0.5, 0.4121], ["C", 0.1667, 0.8333, 0.4121], ["C", 0.0, 0.0, 0.4121], ["C", 0.1667, 0.3333, 0.4121], ["C", 0.3333, 0.6667, 0.4121], ["C", 0.3333, 0.1667, 0.4121], ["C", 0.5, 0.5, 0.4121], ["C", 0.6667, 0.8333, 0.4121], ["C", 0.5, 1.0, 0.4121], ["C", 0.6667, 0.3333, 0.4121], ["C", 0.8333, 0.6667, 0.4121], ["C", 0.8333, 0.1667, 0.4121], ["Si", 1.0, 0.5, 0.3715], ["Si", 0.1667, 0.8333, 0.3715], ["Si", 0.0, 0.0, 0.3715], ["Si", 0.1667, 0.3333, 0.3715], ["Si", 0.3333, 0.6667, 0.3715], ["Si", 0.3333, 0.1667, 0.3715], ["Si", 0.5, 0.5, 0.3715], ["Si", 0.6667, 0.8333, 0.3715], ["Si", 0.5, 1.0, 0.3715], ["Si", 0.6667, 0.3333, 0.3715], ["Si", 0.8333, 0.6667, 0.3715], ["Si", 0.8333, 0.1667, 0.3715], ["C", 0.1667, 0.6667, 0.358], ["C", 0.3333, 0.0, 0.358], ["C", 0.1667, 0.1667, 0.358], ["C", 0.3333, 0.5, 0.358], ["C", 0.5, 0.8333, 0.358], ["C", 0.5, 0.3333, 0.358], ["C", 0.6667, 0.6667, 0.358], ["C", 0.8333, 0.0, 0.358], ["C", 0.6667, 0.1667, 0.358], ["C", 0.8333, 0.5, 0.358], ["C", 0.0, 0.8333, 0.358], ["C", 0.0, 0.3333, 0.358], ["H", 0.1667, 0.6667, 0.3351], ["H", 0.3333, 0.0, 0.3351], ["H", 0.1667, 0.1667, 0.3351], ["H", 0.3333, 0.5, 0.3351], ["H", 0.5, 0.8333, 0.3351], ["H", 0.5, 0.3333, 0.3351], ["H", 0.6667, 0.6667, 0.3351], ["H", 0.8333, 0.0, 0.3351], ["H", 0.6667, 0.1667, 0.3351], ["H", 0.8333, 0.5, 0.3351], ["H", 0.0, 0.8333, 0.3351], ["H", 0.0, 0.3333, 0.3351], ["Si", 0.0041, 0.498, 0.9997], ["Si", 0.1657, 0.8308, 0.9992], ["Si", 0.9966, 0.998, 0.9985], ["Si", 0.1689, 0.3335, 0.0008], ["Si", 0.3327, 0.6628, 0.0012], ["Si", 0.3275, 0.1653, 0.9976], ["Si", 0.5084, 0.5022, 0.0007], ["Si", 0.6649, 0.8409, 0.9981], ["Si", 0.4926, 0.9941, 0.0001], ["Si", 0.6643, 0.3244, 0.999], ["Si", 0.8359, 0.66, 0.0004], ["Si", 0.8408, 0.1673, 0.0018], ["C", 0.1671, 0.6662, 0.0133], ["C", 0.3301, 0.9995, 0.0127], ["C", 0.1634, 0.1638, 0.0128], ["C", 0.3372, 0.4988, 0.0137], ["C", 0.4966, 0.8311, 0.0136], ["C", 0.4993, 0.3298, 0.0125], ["C", 0.6723, 0.6718, 0.0127], ["C", 0.8342, 0.9984, 0.0138], ["C", 0.6658, 0.1598, 0.0129], ["C", 0.8329, 0.493, 0.0131], ["C", 0.0002, 0.8319, 0.0122], ["C", 0.0043, 0.335, 0.0144], ["Si", 0.1666, 0.6668, 0.0539], ["Si", 0.3326, 1.0, 0.0535], ["Si", 0.1658, 0.1657, 0.0535], ["Si", 0.3341, 0.4997, 0.0541], ["Si", 0.4997, 0.8331, 0.054], ["Si", 0.4996, 0.3323, 0.0533], ["Si", 0.6682, 0.6684, 0.0535], ["Si", 0.8335, 0.999, 0.0539], ["Si", 0.666, 0.165, 0.0538], ["Si", 0.8329, 0.4982, 0.0537], ["Si", 0.0001, 0.8335, 0.0534], ["Si", 0.0008, 0.3338, 0.0543], ["C", 0.1667, 0.5, 0.0673], ["C", 0.3333, 0.8333, 0.0673], ["C", 0.1667, 1.0, 0.0673], ["C", 0.3333, 0.3333, 0.0673], ["C", 0.5, 0.6667, 0.0673], ["C", 0.5, 0.1667, 0.0673], ["C", 0.6667, 0.5, 0.0673], ["C", 0.8333, 0.8333, 0.0673], ["C", 0.6667, 1.0, 0.0673], ["C", 0.8333, 0.3333, 0.0673], ["C", 0.0, 0.6667, 0.0673], ["C", 0.0, 0.1667, 0.0673], ["Si", 0.1667, 0.5, 0.1079], ["Si", 0.3333, 0.8333, 0.1079], ["Si", 0.1667, 1.0, 0.1079], ["Si", 0.3333, 0.3333, 0.1079], ["Si", 0.5, 0.6667, 0.1079], ["Si", 0.5, 0.1667, 0.1079], ["Si", 0.6667, 0.5, 0.1079], ["Si", 0.8333, 0.8333, 0.1079], ["Si", 0.6667, 1.0, 0.1079], ["Si", 0.8333, 0.3333, 0.1079], ["Si", 0.0, 0.6667, 0.1079], ["Si", 0.0, 0.1667, 0.1079], ["C", 0.1667, 0.6667, 0.1215], ["C", 0.3333, 0.0, 0.1215], ["C", 0.1667, 0.1667, 0.1215], ["C", 0.3333, 0.5, 0.1215], ["C", 0.5, 0.8333, 0.1215], ["C", 0.5, 0.3333, 0.1215], ["C", 0.6667, 0.6667, 0.1215], ["C", 0.8333, 0.0, 0.1215], ["C", 0.6667, 0.1667, 0.1215], ["C", 0.8333, 0.5, 0.1215], ["C", 0.0, 0.8333, 0.1215], ["C", 0.0, 0.3333, 0.1215], ["Si", 0.1667, 0.6667, 0.1619], ["Si", 0.3333, 0.0, 0.1619], ["Si", 0.1667, 0.1667, 0.1619], ["Si", 0.3333, 0.5, 0.1619], ["Si", 0.5, 0.8333, 0.1619], ["Si", 0.5, 0.3333, 0.1619], ["Si", 0.6667, 0.6667, 0.1619], ["Si", 0.8333, 0.0, 0.1619], ["Si", 0.6667, 0.1667, 0.1619], ["Si", 0.8333, 0.5, 0.1619], ["Si", 0.0, 0.8333, 0.1619], ["Si", 0.0, 0.3333, 0.1619], ["C", 1.0, 0.5, 0.1753], ["C", 0.1667, 0.8333, 0.1753], ["C", 0.0, 0.0, 0.1753], ["C", 0.1667, 0.3333, 0.1753], ["C", 0.3333, 0.6667, 0.1753], ["C", 0.3333, 0.1667, 0.1753], ["C", 0.5, 0.5, 0.1753], ["C", 0.6667, 0.8333, 0.1753], ["C", 0.5, 1.0, 0.1753], ["C", 0.6667, 0.3333, 0.1753], ["C", 0.8333, 0.6667, 0.1753], ["C", 0.8333, 0.1667, 0.1753], ["Si", 1.0, 0.5, 0.2159], ["Si", 0.1667, 0.8333, 0.2159], ["Si", 0.0, 0.0, 0.2159], ["Si", 0.1667, 0.3333, 0.2159], ["Si", 0.3333, 0.6667, 0.2159], ["Si", 0.3333, 0.1667, 0.2159], ["Si", 0.5, 0.5, 0.2159], ["Si", 0.6667, 0.8333, 0.2159], ["Si", 0.5, 1.0, 0.2159], ["Si", 0.6667, 0.3333, 0.2159], ["Si", 0.8333, 0.6667, 0.2159], ["Si", 0.8333, 0.1667, 0.2159], ["C", 0.1667, 0.6667, 0.2294], ["C", 0.3333, 0.0, 0.2294], ["C", 0.1667, 0.1667, 0.2294], ["C", 0.3333, 0.5, 0.2294], ["C", 0.5, 0.8333, 0.2294], ["C", 0.5, 0.3333, 0.2294], ["C", 0.6667, 0.6667, 0.2294], ["C", 0.8333, 0.0, 0.2294], ["C", 0.6667, 0.1667, 0.2294], ["C", 0.8333, 0.5, 0.2294], ["C", 0.0, 0.8333, 0.2294], ["C", 0.0, 0.3333, 0.2294], ["H", 0.1667, 0.6667, 0.2523], ["H", 0.3333, 0.0, 0.2523], ["H", 0.1667, 0.1667, 0.2523], ["H", 0.3333, 0.5, 0.2523], ["H", 0.5, 0.8333, 0.2523], ["H", 0.5, 0.3333, 0.2523], ["H", 0.6667, 0.6667, 0.2523], ["H", 0.8333, 0.0, 0.2523], ["H", 0.6667, 0.1667, 0.2523], ["H", 0.8333, 0.5, 0.2523], ["H", 0.0, 0.8333, 0.2523], ["H", 0.0, 0.3333, 0.2523], ["O", 0.0658, 0.5305, 0.8729], ["Y", 0.1407, 0.9763, 0.9328], ["Y", 0.5684, 0.4108, 0.8801], ["O", 0.2526, 0.4432, 0.6752], ["Y", 0.6793, 0.0672, 0.9414], ["N", 0.4952, 0.1989, 0.9041], ["O", 0.529, 0.518, 0.9658], ["Ga", 0.7304, 0.6497, 0.7118], ["O", 0.6504, 0.8657, 0.6216], ["O", 0.9511, 0.64, 0.8273], ["O", 0.169, 0.8162, 0.6858], ["O", 0.8447, 0.1875, 0.6228], ["Ga", 0.4349, 0.5905, 0.7589], ["Y", 0.3379, 0.8393, 0.6503], ["Y", 0.6789, 0.1386, 0.7675], ["N", 0.6403, 0.1784, 0.8445], ["O", 0.9013, 0.8637, 0.8488], ["Y", 0.8527, 0.3234, 0.873], ["O", 0.3986, 0.2427, 0.8481], ["N", 0.1647, 0.8482, 0.6263], ["O", 0.8552, 0.2562, 0.9151], ["O", 0.8634, 0.1751, 0.9671], ["Y", 0.2703, 0.3351, 0.7124], ["Y", 0.3183, 0.8, 0.9361], ["O", 0.0585, 0.0781, 0.8964], ["Y", 0.1437, 0.6651, 0.7213], ["O", 0.5666, 0.5664, 0.9114], ["Ga", 0.9875, 0.8014, 0.7535], ["N", 0.5114, 0.5277, 0.6265], ["O", 0.9898, 0.4922, 0.623], ["O", 0.2378, 0.3728, 0.8256], ["Ga", 0.8472, 0.9678, 0.7777], ["N", 0.3108, 0.1591, 0.9606], ["N", 0.5127, 0.5903, 0.8538], ["N", 0.8715, 0.7996, 0.7857], ["Y", 0.7856, 0.3664, 0.7012], ["O", 0.3334, 0.6651, 0.7391], ["O", 0.2251, 0.8702, 0.8977], ["O", 0.3822, 0.6831, 0.9024], ["Y", 0.3012, 0.0216, 0.7109], ["Ga", 0.8912, 0.9143, 0.8864], ["O", 0.1673, 0.8283, 0.9632], ["N", 0.745, 0.9869, 0.746], ["O", 0.9198, 0.7857, 0.909], ["N", 0.1937, 0.9088, 0.7519], ["O", 0.0239, 0.1055, 0.7961], ["Y", 0.5141, 0.348, 0.7576], ["Ga", 0.4854, 0.2246, 0.9432], ["O", 0.6559, 0.2493, 0.6658], ["Y", 0.0057, 0.6949, 0.8741], ["O", 0.7099, 0.3356, 0.7467], ["Ga", 0.3395, 0.5069, 0.6396], ["Y", 0.2465, 0.5024, 0.8681], ["Y", 0.7321, 0.7313, 0.9415], ["O", 0.3285, 0.6551, 0.9656], ["O", 0.3219, 0.388, 0.7626], ["Y", 0.8432, 0.4641, 0.9384], ["Y", 0.1197, 0.1395, 0.8407], ["O", 0.8, 0.4917, 0.8891], ["Y", 0.7408, 0.7629, 0.645], ["Ga", 0.4392, 0.4656, 0.8194], ["N", 0.6032, 0.4453, 0.8063], ["Y", 0.16, 0.0475, 0.646], ["N", 0.3126, 0.6554, 0.626], ["Ga", 0.7906, 0.15, 0.8247], ["Ga", 0.5522, 0.7003, 0.887], ["O", 0.212, 0.3734, 0.9041], ["Y", 0.9855, 0.6542, 0.6527], ["Y", 0.6135, 0.404, 0.6438], ["O", 0.7164, 0.8829, 0.6829], ["O", 0.0627, 0.2513, 0.735], ["Y", 0.5606, 0.8256, 0.7173], ["N", 0.6611, 0.8662, 0.9618], ["N", 0.5573, 0.5957, 0.7295], ["O", 0.4738, 0.9831, 0.9637], ["O", 0.4798, 0.6364, 0.7964], ["N", 0.8068, 0.6144, 0.623], ["N", 0.9544, 0.9613, 0.6266], ["Y", 0.36, 0.502, 0.9392], ["O", 0.0136, 0.4979, 0.9647], ["O", 0.3617, 0.1929, 0.6235], ["Y", 0.3977, 0.0527, 0.8684], ["O", 0.9403, 0.1935, 0.8511], ["O", 0.7193, 0.964, 0.8085], ["O", 0.0107, 0.5095, 0.6867], ["O", 0.7094, 0.878, 0.8969], ["Y", 0.9219, 0.0509, 0.7097], ["Y", 0.8432, 0.4953, 0.7902], ["N", 0.6617, 0.3013, 0.9621], ["N", 0.753, 0.555, 0.6812], ["O", 0.8416, 0.6441, 0.9651], ["O", 0.502, 0.0087, 0.623], ["O", 0.1773, 0.3433, 0.9655], ["N", 0.1942, 0.9669, 0.8244], ["O", 0.1735, 0.3306, 0.6227], ["O", 0.8703, 0.1971, 0.6846], ["O", 0.4204, 0.2505, 0.7176], ["O", 0.1507, 0.1043, 0.6922], ["Ga", 0.2801, 0.9949, 0.7874], ["O", 0.4696, 0.9411, 0.693], ["Y", 0.0293, 0.2178, 0.9322], ["Y", 0.0937, 0.3125, 0.7796], ["Y", 0.6845, 0.7464, 0.8202], ["N", 0.8674, 0.2944, 0.7942], ["O", 0.8987, 0.823, 0.7212], ["Y", 0.6846, 0.059, 0.6554], ["Y", 0.0255, 0.3538, 0.6537], ["Ga", 0.0034, 0.8285, 0.8164], ["Ga", 0.5433, 0.2482, 0.8192], ["N", 0.472, 0.1398, 0.7838], ["O", 0.9662, 0.6104, 0.7514], ["O", 0.9915, 0.9961, 0.9623]]}, "definitions": "The barrier for holes is the channel's valence edge less the insulator's, and that for electrons is the insulator's conduction edge less the channel's. By our own rule, the glass's valence edge passes over one filled level for every 20 anions, which in oxides usually puts it 0.2 to 0.7 eV under the highest, and with nitrogen can put it further. Its conduction edge passes over up to as many empty levels that are spread over fewer than ten atoms.", "run_times": ["r²SCAN and HSE06 on the channel's crystal (8 atoms): 8 s on 16 vCPUs (Intel Xeon).", "melt, quench and vibrations of the glass with PET-MAD, 6 runs (106 atoms): 894 to 1,851 s each on 4 vCPUs (AMD EPYC, Intel Xeon).", "r²SCAN relaxation of the glass in the DFT code, 6 runs (106 atoms): 203 to 1,067 s each on 16 vCPUs (Intel Xeon).", "levels of the glass in the DFT code, once with HSE06 and twice with dielectric-dependent PBE0, 6 runs (106 atoms): 398 to 721 s each on 16 vCPUs (Intel Xeon).", "melt and quench of the insulator on the channel with PET-MAD, 10 runs (280 atoms): 864 to 1,593 s each on 16 vCPUs (AMD EPYC, Intel Xeon).", "r²SCAN relaxation of the stack in the DFT code, 10 runs (376 atoms): 306 to 758 s each on 16 vCPUs (Intel Xeon)."]}